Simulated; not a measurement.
{"formula": "CsSbO2", "space_group": "C2/c", "property": "band gap", "method": {"name": "HSE06, without phonons or spin–orbit coupling, but for the values that name the coupling", "program": "dft", "known_error": "In our tests on 31 oxides and halides of Zn, Cd, Ga, In, Ge, Sn or Sb, HSE06's gap was nearly always narrower than the measured one, by 0.55 eV on average."}, "notes": ["HSE06's band edges were sought on its k-mesh, at points where the ground state's bands lie at or near their edges, and where its own levels pointed to a narrower gap. So a place that symmetry doesn't fix is usually taken from those bands, and is only rough.", "The change that spin–orbit coupling makes to the gap is from HSE06 made self-consistent with it.", "Coordinates of k are in the reciprocal axes of the conventional cell."], "structure": {"cell": {"a": 8.119, "b": 10.004, "c": 5.583, "beta": 121.77}, "sites": [["Cs", "4e", 0, 0.1478, 0.25], ["Sb", "4e", 0, 0.5797, 0.25], ["O", "8f", 0.1706, 0.4577, 0.2012]], "relaxed_in": "r²SCAN", "starting_structure": "a measured one from the Crystallography Open Database"}, "values": {"band_gap_eV": 3.42, "gap_type": "indirect, but nearly direct", "valence_top_at": "near k = (0, 0.4, 0)", "conduction_bottom_at": "near k = (0.75, 0, −0.04)", "least_direct_gap_eV": 3.44, "least_direct_gap_at": "near k = (0.75, 0, −0.04)", "band_gap_with_spin_orbit_eV": 3.41, "least_direct_gap_with_spin_orbit_eV": 3.44}, "ground_state": {"method": "r²SCAN", "program": "dft", "energy_above_hull_meV_per_atom": 0, "band_gap_eV": 2.76, "band_gap_with_spin_orbit_eV": 2.76, "magnetic_order": "none"}, "run_times": {"this_property": ["HSE06 single point with band energies, 2 runs (8 atoms): 11 s (3×3×3 k-mesh, bands at 3 k-points) and 14 s (60 k-points, bands at 6 k-points) on 16 vCPUs (AMD EPYC).", "HSE06+SOC single point with band energies (8 atoms, 3×3×3 k-mesh, bands at 3 k-points): 68 s on 16 vCPUs (AMD EPYC).", "Together these used 25 vCPU-minutes."]}}